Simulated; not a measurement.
{"formula": "C28H32N2O4S4", "space_group": "P-1", "property": "refractive index and optical absorption", "method": {"name": "r²SCAN+rVV10 by independent particles, moved to HSE06's gap, without excitons, local fields, phonons or spin–orbit coupling", "program": "dft", "known_error": "In our tests on three crystals of molecules or rare-gas atoms the refractive index was 6 to 9% too high, partly because their relaxed cells are denser than the measured ones."}, "notes": ["Local fields, which are strong in a molecule or a molecular ion, would lower the index most along its bonds, and can halve the birefringence, though they hardly changed a carbonate's.", "The onsets rest on HSE06's gap, which is too narrow in such crystals, and leave out excitons, which lower a real edge and so take back much of that error, or reverse it. In our two tests, that gap lay 0.3 and 0.4 eV above the measured edge of absorption.", "Coordinates of k are in the reciprocal axes of the conventional cell.", "The remaining notes are on the crystal's structure and ground state.", "In a crystal of molecules, the gap in r²SCAN+rVV10 was typically 35 to 45% narrower than by G₀W₀ in our tests."], "structure": {"cell": {"a": 8.278, "b": 8.675, "c": 10.415, "alpha": 70.87, "beta": 67.74, "gamma": 76.7}, "sites": [["C", "2i", -0.0035, 0.0927, 0.2447], ["C", "2i", 0.0038, 0.0451, 0.1159], ["C", "2i", 0.0065, 0.1177, 0.871], ["C", "2i", 0.0122, 0.1622, 0.9855], ["C", "2i", 0.2785, 0.3913, 0.2425], ["C", "2i", 0.307, 0.1681, 0.1407], ["C", "2i", 0.3335, 0.5113, 0.2727], ["C", "2i", 0.3621, 0.951, 0.3916], ["C", "2i", 0.3613, 0.2447, 0.5975], ["C", "2i", 0.3933, 0.2891, 0.16], ["C", "2i", 0.3698, 0.5785, 0.8643], ["C", "2i", 0.4399, 0.7853, 0.4675], ["C", "2i", 0.4281, 0.6962, 0.8947], ["C", "2i", 0.5125, 0.524, 0.2185], ["H", "2i", 0.0107, 0.2104, 0.7706], ["H", "2i", 0.0212, 0.9826, 0.3274], ["H", "2i", 0.0222, 0.2894, 0.9725], ["H", "2i", 0.1354, 0.8469, 0.709], ["H", "2i", 0.2406, 0.5905, 0.3368], ["H", "2i", 0.2214, 0.9752, 0.4471], ["H", "2i", 0.2308, 0.5656, 0.9046], ["H", "2i", 0.2981, 0.1575, 0.5821], ["H", "2i", 0.3372, 0.1786, 0.0264], ["H", "2i", 0.3083, 0.3682, 0.5499], ["H", "2i", 0.3199, 0.2289, 0.7132], ["H", "2i", 0.3369, 0.7761, 0.9587], ["H", "2i", 0.3768, 0.687, 0.4681], ["H", "2i", 0.4042, 0.7823, 0.5809], ["H", "2i", 0.4278, 0.0497, 0.3867], ["H", "2i", 0.4373, 0.3868, 0.7587], ["O", "2i", 0.0039, 0.264, 0.4567], ["O", "2i", 0.0561, 0.5209, 0.7458], ["N", "2i", 0.1185, 0.2103, 0.2061], ["S", "2i", 0.0634, 0.3432, 0.3036], ["S", "2i", 0.3926, 0.955, 0.2081]], "relaxed_in": "r²SCAN+rVV10", "starting_structure": "a measured one from the Crystallography Open Database"}, "values": {"refractive_index_at_long_wavelengths": 1.77, "electronic_permittivity": 3.12, "refractive_index_at_589_nm": 1.8, "refractive_index_at_589_nm_by_polarisation": {"at 42° from c": 1.73, "at 31° from a": 1.79, "at 22° from b": 1.89}, "birefringence_at_long_wavelengths": 0.14, "birefringence_at_589_nm": 0.159, "abbe_number": 29, "onset_of_direct_absorption_at_1_per_μm_eV": 4.6, "onset_above_band_gap_eV": 0.08, "onset_of_direct_absorption_at_10_per_μm_eV": 5.07, "direct_absorption_at_589_nm_per_μm": 0, "efficiency_of_an_ideal_solar_cell_0.5_μm_thick_by_direct_absorption_percent": 0.0}, "ground_state": {"method": "r²SCAN+rVV10", "program": "dft", "energy_above_hull_meV_per_atom": 188, "magnetic_order": "none"}, "notes_on_the_results": {"notes": ["Every transition is moved up by 0.90 eV, which makes the least direct gap 4.53 eV, as in HSE06. That is also its band gap, to within 0.02 eV.", "The transition across r²SCAN+rVV10's least direct gap, at the zone-boundary point k = (0.5, 0, 0), is forbidden or nearly so: its Kane energy 2|p|²/m is under 0.01 eV. The first transition at that point whose mean Kane energy is 1 eV or more lies 1.21 eV higher.", "Some polarisation reaches 1 per μm at 4.57 eV, and at 4.95 eV all of them do, a spread of 0.38 eV. The first polarisation lies at 16° from b and the last at 11° from a, 72° apart.", "Up to 12 eV, the mean ε₂, smoothed by 0.1 eV, has peaks of 1.6 at 5.2 eV, 6.7 at 6.0 eV and 1.4 at 8.1 eV.", "The remaining notes are on the crystal's structure and ground state.", "Its volume ends 7% smaller than in the measured structure from which it began. The calculation leaves out thermal and zero-point expansion."]}, "run_times": {"this_property": ["HSE06 single point with band energies (70 atoms, 12 k-points, bands at 6 k-points): 44 s on 32 vCPUs (Intel Xeon).", "r²SCAN+rVV10 single point with independent-particle optics (70 atoms, 36 k-points, 263 bands, k·p interpolation between the k-points): 49 s on 16 vCPUs (AMD EPYC).", "r²SCAN+rVV10 single point with independent-particle optics (70 atoms, 36 k-points, 1 k-point for the optics, 103 empty bands): 88 s on 16 vCPUs (Intel Xeon).", "Together these used 60 vCPU-minutes."]}}